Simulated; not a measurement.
{"formula": "Sc4HfN4", "space_group": "R-3m", "property": "relaxed structure and formation energy", "method": {"name": "r²SCAN", "program": "dft", "known_error": "On compounds other than oxides and halides in our tests, it missed measured formation enthalpies by 0.06 eV per atom and volumes by 1.6% on average. Its competing phases and elements may have used any of our builds. Put on one zero, their energies agreed within 0.13 meV per atom in nine of ten, but about one magnetic run in fifty ended in another state."}, "notes": ["A learned potential took the relaxation's first steps, and DFT finished it. No distortion of lower symmetry was looked for, except any that an order of spins or orbitals brings, so the crystal may be unstable against one.", "The values with spin–orbit coupling rest on a further run, with no atom moved. All the others leave it out.", "The hull is built from a list of measured and predicted phases of these elements, in the same method. Most of those were relaxed by a learned potential and then loosely by DFT, which in a few left the potential's cell as it was.", "In our tests the cohesive energies of 22 transition metals missed by 0.4 eV per atom on average, and a compound carries its elements' errors in proportion.", "The states at the Fermi level are averaged over about 0.1 eV.", "A label such as Sc1 counts that element's sites, in the structure's order.", "The formation energy is relative to hcp Sc (ferromagnetic in r²SCAN, unlike the real metal; the moments lower that metal by about 40 meV per Sc atom), hcp Hf and N₂ molecules.", "Our list of phases has no other structure of this formula, so none was compared."], "values": {"formation_energy_eV_per_atom": -1.908, "energy_above_hull_meV_per_atom": 47, "cohesive_energy_eV_per_atom": 6.53, "band_gap_eV": 0.0, "states_at_fermi_level_per_eV_per_atom": 0.36, "unenhanced_sommerfeld_coefficient_mJ_per_K2_per_mol_of_atoms": 0.85, "density_g_per_cm3": 5.91, "volume_Å3_per_atom": 12.93, "magnetic_order": "none", "formation_energy_with_spin_orbit_eV_per_atom": -1.907, "band_gap_with_spin_orbit_eV": 0.0, "states_at_fermi_level_with_spin_orbit_per_eV_per_atom": 0.36, "dimensions_of_bonding": 3, "is_polar": false, "nearest_neighbours_Å": {"Sc–N": 2.18, "Hf–N": 2.24}, "neighbours": {"Sc1": "3 N at 2.18 Å and 12 Sc (3 at 3.10, 6 at 3.20 and 3 at 3.47 Å)", "Sc2": "6 N at 2.28 Å, 9 Sc (3 at 3.10 and 6 at 3.20 Å) and 3 Hf at 3.19 Å [ScN₆ octahedron]", "Hf": "6 N at 2.24 Å, 6 Sc at 3.19 Å and 6 Hf at 3.20 Å [HfN₆ octahedron]", "N1": "6 Sc (3 at 2.18 and 3 at 2.28 Å)", "N2": "3 Hf at 2.24 Å and 3 Sc at 2.28 Å"}, "lowest_mixture_of_other_formulas": [{"formula": "Sc5HfN6", "space_group": "C2/m", "share_of_atoms": 0.51, "formation_energy_eV_per_atom": -2.196, "structure_is_from": "Alexandria"}, {"formula": "Sc6N5", "space_group": "C2/m", "share_of_atoms": 0.417, "formation_energy_eV_per_atom": -2.002, "structure_is_from": "Alexandria"}, {"formula": "ScHf15", "space_group": "P-6m2", "share_of_atoms": 0.073, "formation_energy_eV_per_atom": -0.004, "structure_is_by_analogy": true}], "energy_above_that_mixture_meV_per_atom": 47}, "structure": {"cell": {"a": 3.2, "c": 39.372}, "sites": [["Sc", "6c", 0, 0, 0.204], ["Sc", "6c", 0, 0, 0.3995], ["Hf", "3a", 0, 0, 0], ["N", "6c", 0, 0, 0.0999], ["N", "6c", 0, 0, 0.3012]], "relaxed_in": "r²SCAN", "before_relaxation": {"source": "a calculated one, made by putting other elements into a structure from the Materials Project or the Crystallography Open Database and relaxing it with the learned potential PET-OMat", "space_group": "R-3m", "cell": {"a": 3.213, "c": 39.393}, "sites": [["Sc", "6c", 0, 0, 0.2038], ["Sc", "6c", 0, 0, 0.3993], ["Hf", "3a", 0, 0, 0], ["N", "6c", 0, 0, 0.1003], ["N", "6c", 0, 0, 0.3013]]}}, "notes_on_the_results": {"notes": ["Through its 3 N, Sc1 shares edges with 3 Sc, and corners with 9 Sc (Sc–N–Sc 94 to 176°). Through its 6 N, Sc2 shares edges with 9 Sc and 3 Hf, and corners with 3 Sc (Sc–N–Sc 176°) and 3 Hf. Through its 6 N, Hf shares edges with 6 Sc and 6 Hf, and corners with 6 Sc.", "No lower state came from starting with parallel spins."]}, "run_times": {"relaxation_and_ground_state": ["r²SCAN single point, 5 runs (9 atoms): from 7 s (289 k-points, light settings) to 11 s (675 k-points) on 4 vCPUs (AMD EPYC), summing to 47 s.", "r²SCAN relaxation (9 atoms, 361 k-points, 6 steps): 8 s on 16 vCPUs (Intel Xeon).", "r²SCAN single point with band energies (9 atoms, 400 k-points, bands at 165 k-points): 16 s on 4 vCPUs (AMD EPYC).", "r²SCAN single point with density of states (9 atoms, 196 k-points, 1,568-point k-mesh for the density of states): 10 s on 4 vCPUs (AMD EPYC).", "r²SCAN+SOC single point with density of states (9 atoms, 196 k-points, 1,568-point k-mesh for the density of states): 15 s on 16 vCPUs (AMD EPYC).", "Together these used 11 vCPU-minutes."]}}